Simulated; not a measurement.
{"formula": "CoSe", "space_group": "P-3m1", "property": "relaxed structure and formation energy", "method": {"name": "r²SCAN+rVV10", "program": "dft", "known_error": "On layered crystals in our tests, it missed measured formation enthalpies by 0.08 eV per atom and volumes by 1.9% on average. Its competing phases and elements may have used any of our builds. Put on one zero, their energies agreed within 0.13 meV per atom in nine of ten, but about one magnetic run in fifty ended in another state."}, "notes": ["A learned potential took the relaxation's first steps, and DFT finished it. No distortion of lower symmetry was looked for, except any that an order of spins or orbitals brings, so the crystal may be unstable against one.", "The hull is built from a list of measured and predicted phases of these elements, in the same method. Most of those were relaxed by a learned potential and then loosely by DFT, which in a few left the potential's cell as it was.", "In our tests the cohesive energies of 22 transition metals missed by 0.4 eV per atom on average, and a compound carries its elements' errors in proportion.", "Its gap is called direct or indirect in the zone of the magnetic cell, which is 4 times as large as the crystal's primitive cell and folds its bands.", "r²SCAN's large moments can open a gap in a chalcogenide or pnictide of Fe, Co or Ni that is really a metal, as FeSe is, though a real gap may also be over twice as wide.", "r²SCAN+rVV10 can choose the wrong magnetic order, or give one to a crystal that really has none.", "r²SCAN puts the magnetic metals Cr, Fe and Co too low in energy beside many of their compounds, so this crystal's energy above the hull may be too high."], "caution": "Some of these results are doubtful; see the notes after them.", "values": {"formation_energy_eV_per_atom": -0.203, "energy_above_hull_meV_per_atom": 100, "cohesive_energy_eV_per_atom": 4.05, "band_gap_eV": 0.41, "gap_is_direct": true, "least_direct_gap_eV": 0.41, "density_g_per_cm3": 5.53, "volume_Å3_per_atom": 20.72, "magnetic_order": "antiferromagnetic", "kind_of_order_is_decided_in_this_method": false, "net_moment_μB_per_formula_unit": 0.0, "dimensions_of_bonding": 2, "is_polar": false, "nearest_neighbours_Å": {"Co–Se": 2.37}, "neighbours": {"Co": "4 Se (3 at 2.37 and 1 at 2.41 Å) and 3 Co at 2.74 Å [CoSe₄ tetrahedron]", "Se": "4 Co (3 at 2.37 and 1 at 2.41 Å)"}, "lowest_mixture_of_other_formulas": [{"formula": "Co3Se4", "space_group": "Fd-3m", "share_of_atoms": 0.875, "formation_energy_eV_per_atom": -0.346, "structure_is_from": "the Materials Project"}, {"formula": "Co", "share_of_atoms": 0.125}], "energy_above_that_mixture_meV_per_atom": 100}, "measured": ["Measured on CoSe (P63/mmc): cohesive energy 721 kJ/mol (heats of formation).", "Measured on CoSe (P63/mmc): density 7.65 g/cm³ (288 to 298 K).", "Measured on CoSe (NiAs type, P63/mmc): density 7.65 g/cm³.", "Measured on CoSe (hexagonal, P63/mmc): density 7.65 g/cm³ (298 K).", "Measured on CoSe (P63/mmc): formation enthalpy -14.6 kcal/mol (298 K).", "Measured on CoSe (P63/mmc): volume 15.12 Å³/atom (diffraction)."], "structure": {"cell": {"a": 3.86, "c": 6.422}, "sites": [["Co", "2d", "1/3", "2/3", 0.1248], ["Se", "2d", "1/3", "2/3", 0.7489]], "relaxed_in": "r²SCAN+rVV10", "before_relaxation": {"source": "a calculated one from the Alexandria database", "space_group": "P-3m1", "cell": {"a": 3.738, "c": 6.608}, "sites": [["Co", "2d", "1/3", "2/3", 0.1155], ["Se", "2d", "1/3", "2/3", 0.7666]]}}, "notes_on_the_results": {"notes": ["Through its 4 Se, Co shares edges with 3 Co, and corners with 6 Co (Co–Se–Co 109°).", "The strongest bonds, judged by their lengths, form layers, and the shortest contact between those is Se–Se at 3.90 Å.", "The formation energy is relative to ferromagnetic fcc Co (lower in r²SCAN+rVV10 than its usual form) and trigonal Se.", "Another structure of this formula, one built by analogy with a form of MnSe, in space group F-43m, lies 67 meV per atom below the crystal. That structure has a formation energy of −0.270 eV per atom and 21.1 Å³ per atom, and is listed with 2 atoms in its primitive cell. On its own mesh of k-points, that structure's gap is 0.9 eV in r²SCAN+rVV10 (a full calculation may find another magnetic order, and a gap that differs by about 1 eV).", "Another structure of this formula, one from the Materials Project in space group P6_3/mmc, lies 33 meV per atom below the crystal.", "The magnetic order is undecided, since the states that were compared may fill their orbitals differently.", "In its magnetic order, a distortion strains the crystal by up to 0.3% and shifts atoms by up to 0.07 Å, which is averaged out in the structure that is given. Before that averaging, Co has 4 Se at 2.35 to 2.42 Å."]}, "run_times": {"relaxation_and_ground_state": ["The learned potential PET-OMat, first guess at the structure, which DFT may not use (4 atoms): 7 s on 4 vCPUs (AMD EPYC).", "r²SCAN+rVV10 single point, 20 runs: from 8 s (4 atoms, 450 k-points, light settings) to 21 s (8 atoms, 225 k-points, spin-polarised, light settings) on 4 vCPUs (Intel Xeon), summing to 5.0 min.", "r²SCAN+rVV10 single point, 11 runs (spin-polarised, light settings): from 7 s (8 atoms, 288 k-points) to 36 s (16 atoms, 144 k-points) on 16 vCPUs (Intel Xeon), summing to 2.8 min.", "r²SCAN+rVV10 relaxation, 18 runs (spin-polarised): from 6 s (4 atoms, 576 k-points, 7 steps) to 4.7 min (16 atoms, 1,152 k-points, 2 steps) on 16 vCPUs, summing to 16 min.", "r²SCAN+rVV10 single point with band energies, 2 runs (16 atoms, 1,152 k-points, spin-polarised): 2.5 min (bands at 126 k-points) and 3.0 min (bands at 21 k-points) on 16 vCPUs (Intel Xeon).", "Together these used 6.9 vCPU-hours."]}}